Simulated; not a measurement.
{"formula": "Au8ZnGe2", "space_group": "C2/m", "property": "relaxed structure and formation energy", "method": {"name": "r²SCAN", "program": "dft", "known_error": "On alloys and other crystals with few anions or none in our tests, it missed measured formation enthalpies by 0.05 eV per atom and volumes by 1.5% on average. Its competing phases and elements may have used any of our builds. Put on one zero, their energies agreed within 0.13 meV per atom in nine of ten, but about one magnetic run in fifty ended in another state."}, "notes": ["A learned potential took the relaxation's first steps, and DFT finished it. No distortion of lower symmetry was looked for, except any that an order of spins or orbitals brings, so the crystal may be unstable against one.", "The values with spin–orbit coupling rest on a further run, with no atom moved. All the others leave it out.", "The hull is built from a list of measured and predicted phases of these elements, in the same method. Most of those were relaxed by a learned potential and then loosely by DFT, which in a few left the potential's cell as it was.", "In our tests the cohesive energies of 22 transition metals missed by 0.4 eV per atom on average, and a compound carries its elements' errors in proportion.", "The states at the Fermi level are averaged over about 0.1 eV.", "A label such as Au1 counts that element's sites, in the structure's order.", "The formation energy is relative to fcc Au, hcp Zn and diamond Ge.", "Our list of phases has no other structure of this formula, so none was compared."], "structure": {"cell": {"a": 16.099, "b": 3.842, "c": 6.676, "beta": 93.65}, "sites": [["Au", "4i", 0.069, 0, 0.6432], ["Au", "4i", 0.163, 0, 0.1742], ["Au", "4i", 0.3155, 0, 0.4592], ["Au", "4i", 0.4564, 0, 0.746], ["Zn", "2a", 0, 0, 0], ["Ge", "4i", 0.2205, 0, 0.819]], "relaxed_in": "r²SCAN", "before_relaxation": {"source": "a calculated one from the Alexandria database", "space_group": "C2/m", "cell": {"a": 16.625, "b": 3.92, "c": 6.537, "beta": 91.93}, "sites": [["Au", "4i", 0.0707, 0, 0.6365], ["Au", "4i", 0.161, 0, 0.1861], ["Au", "4i", 0.3154, 0, 0.4591], ["Au", "4i", 0.4584, 0, 0.7399], ["Zn", "2a", 0, 0, 0], ["Ge", "4i", 0.2198, 0, 0.8197]]}}, "values": {"formation_energy_eV_per_atom": 0.03, "energy_above_hull_meV_per_atom": 85, "cohesive_energy_eV_per_atom": 3.3, "band_gap_eV": 0.0, "states_at_fermi_level_per_eV_per_atom": 0.28, "unenhanced_sommerfeld_coefficient_mJ_per_K2_per_mol_of_atoms": 0.66, "density_g_per_cm3": 14.4, "volume_Å3_per_atom": 18.73, "magnetic_order": "none", "formation_energy_with_spin_orbit_eV_per_atom": 0.027, "band_gap_with_spin_orbit_eV": 0.0, "states_at_fermi_level_with_spin_orbit_per_eV_per_atom": 0.28, "dimensions_of_bonding": 3, "is_polar": false, "nearest_neighbours_Å": {"Au–Ge": 2.6, "Au–Zn": 2.63}, "neighbours": {"Au1": "1 Ge at 2.64 Å, 1 Zn at 2.69 Å and 7 Au (5 at 2.76 to 2.84 and 2 at 3.24 Å)", "Au2": "3 Ge (1 at 2.60 and 2 at 2.68 Å), 5 Au (2 at 2.79, 1 at 3.01 and 2 at 3.11 Å) and 1 Zn at 2.80 Å", "Au3": "3 Ge (2 at 2.71 and 1 at 2.93 Å) and 8 Au at 2.79 to 3.11 Å", "Au4": "2 Zn at 2.63 Å and 7 Au (5 at 2.76 to 2.87 and 2 at 3.24 Å)", "Zn": "8 Au (4 at 2.63, 2 at 2.69 and 2 at 2.80 Å) [distorted cube]", "Ge": "7 Au at 2.60 to 2.93 Å"}, "shortest_distances_of_other_pairs_Å": {"Ge–Ge": 3.18, "Zn–Ge": 3.82, "Zn–Zn": 3.84}, "lowest_mixture_of_other_formulas": [{"formula": "Au", "share_of_atoms": 0.455}, {"formula": "Au3Zn", "space_group": "Cmce", "share_of_atoms": 0.364, "formation_energy_eV_per_atom": -0.149, "structure_is_from": "the Materials Project"}, {"formula": "Ge", "share_of_atoms": 0.182}], "energy_above_that_mixture_meV_per_atom": 85}, "notes_on_the_results": {"notes": ["No lower state came from starting with parallel spins."]}, "run_times": {"relaxation_and_ground_state": ["The learned potential PET-MAD, first guess at the structure, which DFT may not use (11 atoms): 21 s on 4 vCPUs (Intel Xeon).", "r²SCAN single point, 2 runs (11 atoms): 20 s (48 k-points, spin-polarised) and 36 s (200 k-points, light settings) on 4 vCPUs (Intel Xeon).", "r²SCAN single point, 3 runs (11 atoms): from 8 s (200 k-points, spin-polarised, light settings) to 17 s (450 k-points) on 16 vCPUs (AMD EPYC), summing to 34 s.", "r²SCAN relaxation, 2 runs (11 atoms): 28 s (450 k-points, 7 steps) and 29 s (200 k-points, 9 steps) on 16 vCPUs.", "r²SCAN single point with band energies (11 atoms, 200 k-points, bands at 315 k-points): 17 s on 16 vCPUs (AMD EPYC).", "r²SCAN single point with density of states (11 atoms, 135 k-points, 1,080-point k-mesh for the density of states): 13 s on 16 vCPUs (AMD EPYC).", "r²SCAN+SOC single point with density of states (11 atoms, 135 k-points, 1,080-point k-mesh for the density of states): 61 s on 16 vCPUs (AMD EPYC).", "Together these used 54 vCPU-minutes."]}}